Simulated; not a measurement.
{"title": "As₂(g) → As₂*, on H-covered InP(001)-2×2", "sort": "adsorption of a growth species", "process": "epitaxy on InP from the vapour, or its doping, pretreatment or contamination", "equation": "As₂(g) → As₂*", "surface": "H-covered InP(001)-2×2: rows of P dimers. One atom of each dimer bears H. In the equation, * marks a group on the surface.", "molecules": ["diarsenic"], "series": [{"series": "adsorption of a growth species, as the reaction changes (crystal: InP; face: (001)-2×2; cover: H)", "what_changes": "the reaction", "here": "As₂(g) → As₂*"}, {"series": "adsorption of a growth species, as the crystal changes (reaction: As₂(g) → As₂*; face: (001)-2×2; cover: H)", "what_changes": "the crystal", "here": "InP"}], "method": {"slab": "The slab has 7 atomic layers, and was built at the bulk's r²SCAN+rVV10 lattice constants. Its lowest two layers are held, as is the underside's ending of H on three dangling bonds in four. The top's reconstruction and cover were chosen, and weren't tested against others. For this record DFT relaxed all but the 28 held atoms of the slab's 72 (In₂₄P₃₂H₁₆), in a periodic cell of 11.77 by 11.77 Å at 90° (1.39 nm²) that is 25 Å high.", "dft": "Plane-wave PAW DFT in our DFT code, with a cutoff of 510 eV (around which the plane waves fade out), a 2×2 mesh of k-points shifted from Γ by 0.5 and 0.5 of a step, Gaussian smearing of 0.02 eV and a dipole correction. Each gas is one molecule in a box, at the same cutoff. Structures were converged on r²SCAN+rVV10's own forces, to 0.03 eV/Å unless a doubt says otherwise, by our optimiser, in which a learned potential only chooses the next point. Each energy is then a single point with a search for lower electronic states, magnetic ones included. The values in HSE06-D3(BJ), rev-vdW-DF2, RPBE and ωB97M-V are such single points on r²SCAN+rVV10's structures, and not those methods' own minima or saddles. RPBE has no dispersion term, so can put a state that dispersion binds, as it does a large adsorbed molecule, far too high.", "search": "Where a state's sites or forms were searched, that was done with the potential PET-MAD (PET-MAD-S 1.6, learned from r²SCAN without spin), with D3(BJ) added. DFT relaxed the lowest few, and its lowest is given, passing over any that were seen to have split or swapped atoms. A lower form may exist. Further starts, with the molecule across two opened dimers, were built by rule. The potential also began with the molecule inside the surface's bonds, and from the forms that like molecules took on like faces."}, "known_errors": ["This sort of step hasn't been checked against measurements. Where 17 of our saddles' energies from the gas were set against experiments, mostly for small molecules on silicon and metals, r²SCAN+rVV10 was off by 0.38 eV on average (70% of their mean size), and too low in 16. On the same structures the error was 0.30 eV (55%) in rev-vdW-DF2, 0.28 eV (51%) in RPBE.", "On our structures, mostly of non-metals, VASP's single points repeated 133 of r²SCAN+rVV10's barriers to 0.008 eV on average (1% of their mean size), and 159 reaction energies to 0.012 eV (1%). A finer k-mesh moved such values by under 0.01 eV on average (under 1%), and by 0.17 eV at most.", "Energies are electronic ones, extrapolated to no smearing, with no zero-point, thermal or entropy terms and no spin–orbit coupling. They hold for this slab and coverage, and the slab's size wasn't varied for this case."], "doubts": ["Some of these results are doubtful; see the notes after them."], "values": [{"quantity": "adsorption energy", "definition": "The energy with the molecule in the lowest place that was found, less that of the surface and the molecule apart, so it's negative where it binds. No path from the gas was calculated. Forms in which it takes a covering atom from the surface, which can lie lower, were passed over.", "eV": {"r²SCAN+rVV10": -2.35, "HSE06-D3(BJ)": -2.65, "rev-vdW-DF2": -2.13, "RPBE": -1.54, "ωB97M-V": -2.05}, "agreement": "The slab's 4 methods with dispersion agree on the sign, and span 0.60 eV, or 26% of r²SCAN+rVV10's value. RPBE, without dispersion, has the same sign as r²SCAN+rVV10."}], "states": {"about": "All of these are r²SCAN+rVV10's, unless a key names another method. An atom's number is its place in the cell, and a bonded neighbour is any atom within about 1.3 times the sum of the covalent radii, which at a saddle can be a mere contact. Bader's charges are left out where their basins were doubtful, and on a slab with covalent bonds between like atoms, where their signs can mislead. Löwdin's are on another scale, and are too positive by the electrons that their orbitals miss, as their mean shows. A slab's gap and edges are those of the whole thin slab at its k-points, surface states and underside included, so they aren't the material's own. Those points omit Γ, so they can overstate even the slab's gap, and serve only to compare states. Where a molecule has no bound empty level, its LUMO is a state of its box. The dipole is the whole cell's, and is positive where its positive end is on top.", "each": [{"state": "the surface", "formula": "In₂₄P₃₂H₁₆", "forms_relaxed_by_dft": 1, "loewdin_charges_e": {"mean of all atoms": 0.03}, "gap_eV": {"r²SCAN+rVV10": 1.47, "HSE06-D3(BJ)": 1.91}, "band_edges_from_the_vacuum_eV": {"r²SCAN+rVV10": {"highest_filled": -5.06, "lowest_empty": -3.58}, "HSE06-D3(BJ)": {"highest_filled": -5.31, "lowest_empty": -3.4}}, "dipole_e_Å": -0.2}, {"state": "As₂ in the gas", "formula": "As₂", "bonded_neighbours_Å": {"As1": "As2 2.09", "As2": "As1 2.09"}, "loewdin_charges_e": {"As1": 0.06, "As2": 0.06, "mean of all atoms": 0.06}, "homo_lumo_gap_eV": {"r²SCAN+rVV10": 3.47, "HSE06-D3(BJ)": 4.04}}, {"state": "As₂ on the surface", "formula": "In₂₄As₂P₃₂H₁₆", "forms_relaxed_by_dft": 11, "bonded_neighbours_Å": {"As73": "P1 2.33, P3 2.34, As74 2.70", "As74": "P5 2.33, P4 2.35, As73 2.70"}, "loewdin_charges_e": {"As73": 0.13, "As74": 0.13, "mean of all atoms": 0.03}, "gap_eV": {"r²SCAN+rVV10": 1.58, "HSE06-D3(BJ)": 2.05}, "band_edges_from_the_vacuum_eV": {"r²SCAN+rVV10": {"highest_filled": -5.19, "lowest_empty": -3.62}, "HSE06-D3(BJ)": {"highest_filled": -5.48, "lowest_empty": -3.43}}, "dipole_e_Å": -0.27, "positions_Å": "P1 4.54 1.65 15.94; P3 1.84 4.27 15.56; P4 7.10 4.64 15.57; P5 4.37 7.28 15.95; As73 3.54 3.48 16.97; As74 5.39 5.45 16.96"}]}, "notes_on_the_results": {"doubts": ["With the molecule on it, the slab's own P1–P3 and P4–P5 parted, so the adsorption energy includes that opening."]}, "run_times": ["relaxations with the learned potential PET-MAD and D3(BJ), 2 runs (74 atoms): 50 to 249 s each on 8 vCPUs (Intel Xeon).", "r²SCAN+rVV10 relaxation in our DFT code, with the learned potential PET-MAD choosing the steps, 12 runs (72 to 74 atoms): 64 to 553 s each on 16 vCPUs (AMD EPYC, Intel Xeon).", "r²SCAN+rVV10 single point in our DFT code, with a search for lower electronic states, 12 runs (72 to 74 atoms): 74 to 549 s each on 16 vCPUs (AMD EPYC, Intel Xeon).", "rev-vdW-DF2 single point in our DFT code, with a search for lower electronic states, 2 runs (72 to 74 atoms): 46 to 157 s each on 16 vCPUs (AMD EPYC, Intel Xeon).", "RPBE single point in our DFT code, with a search for lower electronic states, 2 runs (72 to 74 atoms): 44 to 171 s each on 16 vCPUs (AMD EPYC, Intel Xeon).", "HSE06-D3(BJ) single point in our DFT code, with a search for lower electronic states, 2 runs (72 to 74 atoms): 19 to 26 s each on one H100.", "ωB97M-V single point in our DFT code, with a search for lower electronic states, 2 runs (72 to 74 atoms): 52 to 57 s each on one H100.", "r²SCAN+rVV10 relaxation of a molecule in our DFT code, with the learned potential PET-MAD choosing the steps (2 atoms): 14 s on 8 vCPUs (AMD EPYC).", "r²SCAN+rVV10 single point of a molecule in our DFT code, with a search for lower electronic states (2 atoms): 20 s on 8 vCPUs (AMD EPYC).", "rev-vdW-DF2 single point of a molecule in our DFT code, with a search for lower electronic states (2 atoms): 10 s on 8 vCPUs (AMD EPYC).", "RPBE single point of a molecule in our DFT code, with a search for lower electronic states (2 atoms): 8 s on 8 vCPUs (AMD EPYC).", "HSE06-D3(BJ) single point of a molecule in our DFT code, with a search for lower electronic states (2 atoms): 11 s on 8 vCPUs (AMD EPYC).", "ωB97M-V single point of a molecule in our DFT code, with a search for lower electronic states (2 atoms): 32 s on 8 vCPUs (AMD EPYC)."]}